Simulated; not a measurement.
{"formula": "AgAuF3", "space_group": "Pmmn", "property": "refractive index and optical absorption", "method": {"name": "r²SCAN by independent particles, moved to HSE06's gap, without excitons, local fields, phonons or spin–orbit coupling", "program": "dft", "known_error": "We have no test on magnets, and in our tests on 54 other crystals with direct gaps over 1.2 eV, it missed the refractive index measured below the gap by 3% on average."}, "notes": ["Spin–orbit coupling, which is left out, may change the gap and this spectrum.", "The onsets share the error of HSE06's gap. We have no test on such magnets, and in our tests on 44 magnetic insulators of 3d metals HSE06 missed the measured gap by 0.7 eV on average.", "The remaining notes are on the crystal's structure and ground state.", "r²SCAN can choose the wrong magnetic order, or give one to a crystal that really has none."], "caution": "Some of these results are doubtful; see the notes after them.", "structure": {"origin_choice": 2, "cell": {"a": 5.296, "b": 6.574, "c": 4.283}, "sites": [["Ag", "2a", 0.25, 0.25, 0.1024], ["Au", "2b", 0.25, 0.75, 0.6079], ["F", "2b", 0.25, 0.75, 0.1112], ["F", "4e", 0.25, 0.0541, 0.6162]], "relaxed_in": "r²SCAN", "starting_structure": "a calculated one from the Alexandria database"}, "values": {"refractive_index_at_long_wavelengths": 2.75, "electronic_permittivity": 9.04, "refractive_index_at_589_nm": 6.39, "refractive_index_at_589_nm_by_polarisation": {"along a": 2.02, "along b": 2.21, "along c": 14.94}, "birefringence_at_long_wavelengths": 2.584, "birefringence_at_589_nm": 12.913, "abbe_number": null, "onset_of_direct_absorption_at_1_per_μm_eV": 2.08, "onset_above_band_gap_eV": 0.17, "onset_of_direct_absorption_at_10_per_μm_eV": 2.08, "direct_absorption_at_589_nm_per_μm": 34, "efficiency_of_an_ideal_solar_cell_0.5_μm_thick_by_direct_absorption_percent": 18.9}, "ground_state": {"method": "r²SCAN", "program": "dft", "energy_above_hull_meV_per_atom": 122, "magnetic_order": "antiferromagnetic"}, "notes_on_the_results": {"notes": ["Every transition is moved up by 1.50 eV, which makes the least direct gap 2.08 eV, as in HSE06. The band gap in HSE06 is 1.91 eV, and without phonons nothing is absorbed between the two.", "The transition across r²SCAN's least direct gap is weak: its Kane energy 2|p|²/m is 0.02 eV, as a mean over polarisations (0.04 along a, 0.01 along b and 0.00 along c). The first transition at that point whose mean Kane energy is 1 eV or more lies 0.10 eV higher. But absorption is strong just above that gap, so the transition across the least direct gap doesn't describe the edge.", "Up to 9 eV, the mean ε₂, smoothed by 0.1 eV, has peaks of 53 at 2.2 eV, 2.4 at 3.6 eV and 3.5 at 6.9 eV.", "Light of 589 nm lies above the direct gap, so the index there is the real part of a complex one, which we haven't tested and which can change fast with the wavelength. The mean index doesn't rise from 656 nm to 486, where it is 4.02 and 1.77, so it has no Abbe number.", "The mean indices, the absorption, its onsets and the efficiency are from n and k averaged over the three principal polarisations, whose permittivities are the eigenvalues of the complex tensor. The electronic permittivity is the mean of those eigenvalues in the static limit, and so needn't be the mean index squared. At 589 nm the three polarisations have indices of 2.02, 2.21 and 14.94, and coefficients 4πk/λ of 4.8, 8.1 and 91 per μm. Where the polarisations differ much, a real film or powder can be far from their mean, depending on its grains' size and orientation.", "Sunlight (AM1.5G) offers 16.6 mA/cm² above the band gap of 1.91 eV, of which a film 500 nm thick on a mirror, with no reflection at its front, absorbs 12.8 by direct transitions. With only the radiative loss of a perfect absorber with that gap, a film's efficiency would be 18.9%. That is as uncertain as the absorption near the edge.", "Part of the solar current comes from photon energies at which a polarisation has a negative ε₁, and a flat face would reflect over 90% of its light. Leaving those k out would lower the efficiency from 18.9 to 15.3%.", "The shift exceeds the gap that it corrects, so the strength of the absorption near the edge is uncertain. Where that absorption is strong, the index is uncertain too, even at long wavelengths. In a magnet one shift for all transitions is crude, and those within an ion's own shell, which colour many such crystals, are missing. If p, d or f levels of Au form a band edge, spin–orbit coupling mixes them, which can brighten a weak or forbidden transition, though not one that parity forbids.", "The remaining notes are on the crystal's structure and ground state.", "The crystal's relaxation began in space group P2_1/m with 10 atoms in the primitive cell, and ended within 0.03 Å of the higher symmetry of space group Pmmn.", "In r²SCAN, a gap as narrow as this crystal's is often half the real one, or less."]}, "run_times": {"this_property": ["HSE06 single point with band energies (20 atoms, 24 k-points, bands at 5 k-points, spin-polarised): 29 s on 16 vCPUs (AMD EPYC).", "r²SCAN single point with independent-particle optics (20 atoms, 288 k-points, 72-point k-mesh for the optics, 181 bands, k·p interpolation between the k-points, spin-polarised): 61 s on 16 vCPUs (AMD EPYC).", "r²SCAN single point with independent-particle optics (20 atoms, 288 k-points, 1 k-point for the optics, 27 empty bands, spin-polarised): 35 s on 16 vCPUs (AMD EPYC).", "Together these used 33 vCPU-minutes."]}}